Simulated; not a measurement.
{"formula": "Mn3C2", "space_group": "R-3c", "property": "Bader charges", "method": {"name": "r²SCAN, with Bader's analysis of the density", "program": "our DFT code", "known_error": "In our tests on over 100 crystals, our DFT code's and VASP's mean charges of an element differed by 0.01 e in the median, and by about 0.3 e at most, in perchlorates, where our DFT code's match a calculation with all the electrons."}, "notes": ["A Bader charge is not an oxidation state: in a salt it's usually smaller, and in an alloy it also counts how the atoms share the space.", "Our own script averages the atoms' charges, and gives any maximum of the density on a bond between two like atoms of a non-metal or metalloid to those atoms.", "Electrons between the atoms, as in an electride, count as an atom's unless the density has a maximum there.", "The remaining notes are on the crystal's structure and ground state.", "r²SCAN can give a metal moments that are too large, or that the real one lacks, and can choose the wrong order."], "values": {"mean_charges_e": {"Mn": 0.94, "C": -1.41}, "mean_basin_volumes_Å3": {"Mn": 9.5, "C": 9.7}}, "structure": {"cell": {"a": 4.987, "c": 13.293}, "sites": [["Mn", "18e", 0.3176, 0, 0.25], ["C", "12c", 0, 0, 0.1543]], "relaxed_in": "r²SCAN", "starting_structure": "a calculated one from the Alexandria database"}, "ground_state": {"method": "r²SCAN", "program": "our DFT code", "energy_above_hull_meV_per_atom": 61, "magnetic_order": "ferromagnetic"}, "run_times": {"this_property": ["Our DFT code, r²SCAN single point with Bader charges (10 atoms, 1,024 k-points, spin-polarised): 26 s on 16 vCPUs (AMD EPYC)."]}}